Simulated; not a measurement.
{"formula": "AgIn5Se8", "space_group": "P-42m", "property": "point defect", "of": {"defect": "interstitial Se"}, "method": {"name": "r²SCAN+rVV10 supercell at one k-point, searched from several starting structures in PBEsol, corrected for its size, and set against HSE06's band edges", "program": "VASP 6.6.1, with our DFT code for the band edges and the permittivity, and pydefect 0.10.1 for the correction"}, "notes": ["Charges from +2 to −2 were calculated, in a supercell of 56 atoms whose images lie 11.6 Å apart. There, at one mean-value k-point, away from Γ, VASP relaxed 17 defect structures with PBEsol, and then, with r²SCAN+rVV10, the best at each charge that the defect held. A relaxation stops, often at its first step in the second functional, once it is predicted to gain under 4 meV more in the first or 8 meV in the second, and that gain is counted. One that runs out of steps may have up to 50 meV left. The size correction (after Kumagai and Oba) uses a static permittivity of 10.4 to 11.5 by axis.", "Each charge's spin was chosen at a k-point that splits degenerate levels, and in PBEsol unless another came close there, so a higher one may be the true one. Only its likeliest places were calculated, so a lower one may have been missed. Only the nearest neighbours are listed, so longer bonds may be left out.", "The remaining notes are on the crystal's structure and ground state.", "A real form can lie above another if it is made at high pressure or temperature. DFT can also misrank two forms, as r²SCAN puts rutile above anatase, and hcp Co above bcc.", "r²SCAN+rVV10 puts Cu's and Ag's filled d levels too high, so such a compound's gap is typically 0.6 to 1.1 eV too narrow, and can close."], "caution": "Some of these results are doubtful; see the notes after them.", "values": {"host_band_gap_eV": 1.18, "stable_charges": [2, 1, 0], "further_charges_may_be_stable": true, "transition_levels": [{"charges": "+2/+1", "above_valence_band_eV": null, "below_conduction_band_eV": null}, {"charges": "+1/0", "above_valence_band_eV": null, "below_conduction_band_eV": null}], "formation_energy_with_fermi_level_at_valence_band_top_eV": {"+2": 0.65, "+1": null, "0": 1.32}, "formation_energy_with_fermi_level_in_mid_gap_eV": 1.32, "growth_for_these_energies": {"favours_the_defect": "most", "chemical_potentials_from_elements_at_0_K_eV": {"Se": 0.0}, "in_equilibrium_with": ["elemental Se"]}, "opposite_growth": {"chemical_potentials_from_elements_at_0_K_eV": {"Se": -0.68}, "in_equilibrium_with": ["elemental Ag", "solid AgIn₃Se₅ (structure by analogy)", "solid In₂Se₃ (structure by analogy)"], "adds_to_formation_energy_eV": 0.68}, "unpaired_electrons": {"+2": 0, "+1": 1, "0": 0}}, "structure": {"cell": {"a": 5.799, "c": 11.761}, "sites": [["Ag", "1a", 0, 0, 0], ["In", "1b", 0.5, 0.5, 0.5], ["In", "4m", 0, 0.5, 0.2453], ["Se", "4n", 0.225, 0.225, 0.3883], ["Se", "4n", 0.2754, 0.2754, 0.8836]], "relaxed_in": "r²SCAN+rVV10", "starting_structure": "a measured one from the Crystallography Open Database"}, "ground_state": {"method": "r²SCAN+rVV10", "program": "our DFT code", "energy_above_hull_meV_per_atom": 6, "magnetic_order": "none"}, "notes_on_the_results": {"notes": ["Aligned by the mean electrostatic potential, HSE06's valence-band top lies 0.36 eV below r²SCAN+rVV10's, and its conduction-band bottom 0.19 eV above r²SCAN+rVV10's, whose gap is 0.63 eV with the supercell's settings. Unless it is said below, a deep level stays put while those edges move, so its depth changes by that edge's shift.", "It isn't clear whether one of its orbitals shifts with a band edge from r²SCAN to HSE06, which leaves its level (+2/+1) unsettled.", "At a charge of 0, it has 1 Ag at 2.63 Å, 1 Se at 2.67 Å and 2 In at 2.68 Å, and one Se atom has moved 1.2 Å away from it. At a charge of +1, with one unpaired electron and 82% of the atoms' spin on five Se, it has 1 Ag at 2.60 Å, 2 Se at 2.61 to 3.16 Å and 2 In at 2.73 Å, and one Se atom has moved 1.0 Å away from it. At a charge of +2, it has 3 Se at 2.52 to 2.74 Å.", "These energies put the crystal 2 meV per atom above its competing phases of other formulas, which is within the functional's error, so it is taken as level with them, which narrows the chemical potentials' range or fixes them.", "At a charge of +1 the defect can capture an electron from the conduction-band bottom, which frees 0.78 eV. Its luminescence isn't settled, since its level (+1/0) turns on whether one of its orbitals moves with a band edge, which is in doubt, so these numbers are only for information. The atoms then move, by 4.6 amu^½ Å in mass-weighted distance, and give 0.25 eV to phonons, so the emission peaks at 0.54 eV. Of that relaxation, 0.06 eV is the correction for the cell's size, mostly for the ions' polarisation beyond it. The motion and its forces are only those within the cell. By the forces that set off that motion, the phonons' mean energy is 18 meV, and so the Huang–Rhys factor is 14. That makes the band 0.16 eV wide at half its height in the cold, and 0.27 eV at 300 K. The two states' parabolas cross 0.29 eV up, which is the classical barrier to capture without light. Any error in HSE06's gap passes into these energies.", "These numbers aren't settled, and are only for information. With the Fermi level at the valence-band top, the formation energy came out at 0.92 eV at a charge of +1 and 5.51 eV at −2. Counted from the valence-band top, the runs put the level (+2/+1) at 0.28 eV and the level (+1/0) at 0.40 eV.", "The remaining notes are on the crystal's structure and ground state.", "The crystal lies 6 meV per atom above another structure of this formula, one built by analogy with a form of AgIn₅S₈, in space group F-43m."], "on_the_method": {"known_error": "This sort of defect wasn't checked systematically, but donors' levels deeper than 0.1 eV were 0.4 eV from measured ones on average, and anion vacancies' 0.6 eV; formation energies were 0.5 eV off for Schottky and Frenkel pairs, nearly all in halides, and a like calculation of neutral oxygen vacancies was 0.8 eV off."}}, "run_times": {"this_property": ["Our DFT code, r²SCAN single point, 2 runs (14 atoms): 17 s (32 k-points) and 29 s (100 k-points) on 4 vCPUs (AMD EPYC).", "Our DFT code, r²SCAN single point with band energies (14 atoms, 64 k-points, bands at 59 k-points): 21 s on 16 vCPUs (AMD EPYC).", "Our DFT code, r²SCAN single point with band energies (14 atoms, 64 k-points, bands at 14 k-points): 31 s on 4 vCPUs (AMD EPYC).", "Our DFT code, HSE06 single point with band energies (14 atoms, 75 k-points, bands at 2 k-points): 4.1 min on 16 vCPUs (AMD EPYC).", "Our DFT code, r²SCAN single point with band energies (14 atoms, 75 k-points, bands at 4 k-points): 15 s on 4 vCPUs (AMD EPYC).", "Our DFT code, r²SCAN DFPT Γ-point phonons, permittivity and Born charges with their ground state (14 atoms, 100 k-points, 405-point k-mesh for the density and further k-points of its own for the field's response): 4.1 min on 16 vCPUs (AMD EPYC).", "pydefect, finite-size charge corrections, 16 runs: 2 to 4 s each on 4 vCPUs (AMD EPYC), summing to 37 s.", "Its runs, timed or not, include those on the perfect crystal, and any on an element, but not those behind its hull of competing phases."]}}